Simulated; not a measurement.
{"formula": "Sr2ZnBi2", "space_group": "Cmc2_1", "property": "Bader charges", "method": {"name": "r²SCAN+rVV10, with Bader's analysis of the density", "program": "our DFT code", "known_error": "In our tests on over 100 crystals, our DFT code's and VASP's mean charges of an element differed by 0.01 e in the median, and by about 0.3 e at most, in perchlorates, where our DFT code's match a calculation with all the electrons."}, "notes": ["Sites are numbered by element in the order of the structure's list, and are given only where an element's atoms differ by 0.05 e or more.", "A Bader charge is not an oxidation state: in a salt it's usually smaller, and in an alloy it also counts how the atoms share the space.", "Our own script averages the atoms' charges, and gives any maximum of the density on a bond between two like atoms of a non-metal or metalloid to those atoms.", "The values leave out spin–orbit coupling.", "The remaining notes are on the crystal's structure and ground state.", "Without spin–orbit coupling, the gap in r²SCAN+rVV10 of a compound of Pb, Bi or Po can be far wider than the real one, as it is in PbTe and Bi₂Te₃.", "With spin–orbit coupling a gap in r²SCAN+rVV10 is usually too narrow, so it needn't be nearer the real one than the gap without."], "values": {"mean_charges_e": {"Sr": 1.38, "Zn": 0.09, "Bi": -1.43}, "charges_of_unlike_sites_e": {"Sr1": 1.36, "Sr2": 1.41}, "mean_basin_volumes_Å3": {"Sr": 21.7, "Zn": 20.9, "Bi": 51.0}}, "structure": {"cell": {"a": 4.759, "b": 17.788, "c": 7.866}, "sites": [["Sr", "4a", 0, 0.0222, 0], ["Sr", "4a", 0, 0.207, 0.3147], ["Zn", "4a", 0, 0.4122, 0.1533], ["Bi", "4a", 0, 0.1652, 0.7371], ["Bi", "4a", 0, 0.4312, 0.7837]], "relaxed_in": "r²SCAN+rVV10", "starting_structure": "a calculated one from the Open Quantum Materials Database"}, "ground_state": {"method": "r²SCAN+rVV10", "program": "our DFT code", "energy_above_hull_meV_per_atom": 20, "magnetic_order": "none"}, "notes_on_the_results": {"notes": ["The remaining notes are on the crystal's structure and ground state.", "The crystal lies 20 meV per atom above another structure of this formula, one built by analogy with a form of Ba₂ZnBi₂, in space group Ibam."]}, "run_times": {"this_property": ["Our DFT code, r²SCAN+rVV10 single point with Bader charges (10 atoms, 144 k-points): 42 s on 4 vCPUs (AMD EPYC)."]}}